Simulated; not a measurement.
{"formula": "RbIO3", "space_group": "Pmn2_1", "property": "spin–orbit splittings at the band edges", "method": {"name": "r²SCAN with spin–orbit coupling", "program": "dft", "known_error": "In our tests on 11 semiconductors with no atom heavier than tellurium, r²SCAN's split-off energies were typically 5% under the measured ones (in Carrier and Wei, arXiv:cond-mat/0403409), while its gaps are usually too narrow, and its spin splittings have had only one test against measurement (Sakano et al., arXiv:1205.3005)."}, "notes": ["The bands, and so the gap, were made self-consistent with spin–orbit coupling, with no atom moved.", "The ground state's gap with the coupling is from another run, whose band edges were sought in another way.", "Coordinates of k are in the reciprocal axes of the conventional cell.", "The remaining notes are on the crystal's structure and ground state.", "The gap in r²SCAN is typically 20 to 30% too narrow, by our tests."], "values": {"r²SCAN_gap_without_the_coupling_eV": 3.11, "r²SCAN_gap_with_the_coupling_eV": 2.98, "valence_top_at": "near k = (0.04, 0.5, 0)", "conduction_bottom_at": "near k = (0.06, 0.5, 0)", "valence_spin_splitting_meV": 29, "valence_spin_splitting_coefficient_α_eV_Å": 0.37, "conduction_spin_splitting_meV": 130, "conduction_spin_splitting_coefficient_α_eV_Å": 1.1}, "measured": ["Measured on RbIO3 (R3m): band gap 4.0 eV (powder).", "Measured on RbIO3 (R3m): optical gap 4.0 eV (at an unstated temperature)."], "structure": {"cell": {"a": 6.415, "b": 4.528, "c": 6.443}, "sites": [["Rb", "2a", 0, -0.0045, 0], ["I", "2a", 0, 0.4797, 0.4884], ["O", "2a", 0, 0.0815, 0.5233], ["O", "4b", 0.2164, 0.5124, 0.308]], "relaxed_in": "r²SCAN", "starting_structure": "a calculated one from the Alexandria database"}, "ground_state": {"method": "r²SCAN", "program": "dft", "energy_above_hull_meV_per_atom": 0, "magnetic_order": "none"}, "notes_on_the_results": {"notes": ["Without the coupling, neither edge is a threefold level that lies clear of the other bands, so no split-off energy is given.", "Spins at the valence edge: the band's two branches lie 29 meV apart. The edge lies 0.041 Å⁻¹ from the zone-boundary point k = (0, 0.5, 0), where time reversal makes them meet, and 7.4 meV higher than the band there. Near that point they part by 2αk, with a linear coefficient α of 0.37 eV Å along [1 0 0], 0.28 along [0 1 0], and next to nothing at right angles to both. The spins circle round the point at right angles to k, in Rashba's pattern. Their component along any one axis makes up at most 63% of their squared length, with each direction of k weighted by its splitting squared. Rashba's pattern makes up 98% of the spins' squared length, with the same weights.", "Spins at the conduction edge: the band's two branches lie 135 meV apart. The edge lies 0.061 Å⁻¹ from the zone-boundary point k = (0, 0.5, 0), where time reversal makes them meet, and 35 meV lower than the band there. Near that point they part by 2αk, with a linear coefficient α of 1.13 eV Å along [1 0 0], 0.49 along [0 1 0], and next to nothing at right angles to both. The spins mix Rashba's pattern with Dresselhaus's. Their component along any one axis makes up at most 89% of their squared length, with each direction of k weighted by its splitting squared. But the spin–orbit field that splits the branches keeps less to one axis than the spins do, since they follow it more fully along some axes than along others. The field's share, which is the largest α² over the sum of α² along α's three principal axes, is 84%, and counts as the overall share. Rashba's pattern makes up 19% of the spins' squared length, with the same weights."]}, "run_times": {"this_property": ["r²SCAN+SOC single point with band energies (10 atoms, 48 k-points, with a search for the band edges over many further k-points): 35 s on 16 vCPUs (Intel Xeon)."]}}